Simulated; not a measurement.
{"material": "amorphous SiO₂/largely crystalline HfO₂ with an oxide layer of 50% Mo and 50% Pr", "family": "dipole layers between amorphous silica and largely crystalline hafnia", "design": {"dopant": "Pr", "codopant": "Mo", "share": 50}, "added_cations_1e14_per_cm2": {"Mo": 3.63, "Pr": 3.63}, "method": "Learned potentials made this structure. NEP89 quenched the two films, and PET-MAD relaxed them, and then, with every mass set to 25 u, melted the middle of the stack at 5000 K, held it at 3200 K for 4.5 ps, cooled it to 1400 K in 9 ps and then to 100 K, and relaxed it. r²SCAN in our DFT code at 500 eV (PAW, Γ point, dipole correction) then relaxed it for up to 12 steps, towards 0.12 eV/Å. Atoms tagged 0 stayed where the potentials put them, and those tagged 2 moved as one body. The undoped stacks' and crystalline oxides' values were calculated beforehand in our DFT code, with the same PAW files. A threshold shift is the vacuum step of a blank, which is the same stack with a layer of HfO₂, less this stack's. The learned potential is poor for open 4f shells, so it melted La in place of Pr, and only the DFT relaxation tells the two apart. There Pr is trivalent, with its 4f electrons held in the core, so their levels are left out of the gap.", "check_against_measurements": "This method missed its check: for six elements, differences between mean shifts were 0.32 V off, where 0.25 was allowed and predicting no change gives 0.44. That supports a large change's direction, and not its size. The other quantities are unchecked. No measured shift was compared for Mo. No measured shift was compared for Pr.", "limits": "There is no silicon channel, gate metal or fixed charge, and the layer was put at the interface by hand. The potentials have no explicit long-range electrostatics. PET-MAD's energies favour large dipoles more than r²SCAN's do, so it probably exaggerates differences between layers. The slab's free faces can set its gap. The melt's height is fixed by an assumed volume for each oxide, which the added thickness mostly repeats.", "note": "This is one small glass. Its step scatters from glass to glass by 0.6 to 1.2 V, depending on the layer, so only the mean of many is a prediction. A state's shares are as our DFT code divides it among the atoms, and another division would give other shares.", "caution": "Some of these results are doubtful; see the notes after them.", "zero_of_the_shifts": "The blank only adds HfO₂ to HfO₂, which should shift nothing, yet its vacuum step lies 0.26 ± 0.05 V from that of the stack with no layer, for an unknown cause. So the zero of these shifts is unsure by about that much, and those from the blank were mostly more negative than the measured ones.", "threshold_shift_of_all_cells_V": {"mean": -0.447, "standard_error": 0.077, "cells": 127, "mean_from_the_stack_with_no_layer": -0.185}, "r2SCAN": {"vacuum_step_hafnia_less_silica_eV": -0.789, "slab_gap_eV": 2.22, "highest_filled_state_shares": {"Si": 0.0, "O": 0.95, "Hf": 0.05, "Mo": 0.0, "Pr": 0.0}, "lowest_empty_state_shares": {"Si": 0.01, "O": 0.39, "Hf": 0.01, "Mo": 0.59, "Pr": 0.01}, "threshold_shift_V": -0.995, "largest_force_left_eV_per_angstrom": 0.106, "dopants": {"Mo": {"effective_coordination_number": 3.93, "oxygen_bond_angstrom": 1.783, "share_of_its_oxygens_on_Si": 0.31, "share_of_its_oxygens_on_Hf": 0.25}, "Pr": {"effective_coordination_number": 6.13, "oxygen_bond_angstrom": 2.427, "share_of_its_oxygens_on_Si": 0.27, "share_of_its_oxygens_on_Hf": 0.62}}, "Si_O_Si_bridges": 43, "oxygens_on_one_Si": 11, "O_O_bonds": 0}, "structure_from_the_learned_potentials": {"cell_angstrom": [10.5, 10.5, 30.0], "elements": "Si Si Si O O Si O Si O O O O O Si O Si O Si O O O Si O O Si O O O O O Si Si Si O Si Si O Si O O O O Si O Si O O O O O Si Si O O O Si Si O O O Si O O Si O O O O O O O O O O Hf O Hf Hf Hf O O Hf O O O O O O Hf Hf O Hf Hf O O Hf Hf O O Hf Hf Hf O O O Hf O Hf O Hf Hf O O O O O Hf O O Hf O O O O O O O O O O Hf O O O O O Hf O O Hf O O O Hf O O O O Mo O O O Mo O O O O Mo O Mo O Pr O Pr O O O O Pr Pr", "tags": "01111111100001010101110111110010001100111110011111000000000100001001011121112222112112211221212212122121211122121112112211112121121122212122222111111111111111111111111111", "positions_angstrom": [[6.223, 4.49, 6.398], [6.162, 4.545, 9.5], [8.33, 2.545, 10.47], [4.33, 2.915, 12.183], [1.804, 8.168, 15.896], [1.394, 5.561, 10.54], [0.998, 4.957, 9.118], [9.109, 8.531, 11.742], [1.847, 7.084, 10.33], [4.187, 0.811, 5.748], [7.568, 8.087, 5.85], [6.368, 3.982, 7.926], [7.666, 4.291, 5.651], [1.724, 9.608, 15.16], [9.73, 7.758, 7.331], [4.692, 1.386, 11.84], [4.166, 2.169, 7.942], [7.724, 0.803, 12.67], [9.373, 4.705, 7.585], [8.621, 2.07, 12.014], [3.764, 0.4, 12.699], [2.298, 10.279, 12.368], [4.89, 8.663, 6.203], [1.138, 0.852, 12.321], [4.496, 10.331, 16.082], [6.539, 6.08, 9.883], [8.294, 7.573, 10.711], [6.504, 9.22, 10.252], [3.679, 10.112, 8.041], [10.27, 10.38, 7.058], [7.242, 10.306, 9.245], [9.988, 9.17, 8.072], [6.169, 7.696, 6.659], [6.127, 0.39, 8.223], [6.94, 7.654, 9.8], [4.0, 4.424, 11.665], [9.416, 6.224, 5.301], [9.2, 7.764, 5.796], [9.646, 3.216, 9.841], [10.484, 5.563, 11.435], [2.006, 9.198, 13.584], [10.482, 8.903, 11.008], [1.357, 8.631, 10.213], [8.571, 9.499, 8.749], [10.389, 3.931, 8.598], [8.358, 9.892, 12.179], [7.907, 1.143, 9.836], [7.119, 3.59, 10.401], [2.402, 4.61, 11.331], [8.039, 1.014, 14.208], [9.216, 4.729, 5.955], [3.746, 9.859, 6.421], [6.428, 7.874, 8.282], [5.076, 3.48, 5.793], [2.205, 9.547, 5.881], [0.645, 10.102, 5.725], [0.906, 2.618, 6.056], [0.977, 9.071, 8.692], [0.717, 1.18, 5.253], [4.681, 4.463, 10.163], [3.995, 2.358, 6.322], [5.842, 6.102, 6.36], [2.51, 2.918, 5.93], [4.596, 0.791, 8.704], [4.501, 1.058, 10.269], [0.59, 2.769, 7.676], [10.373, 3.712, 5.379], [2.491, 9.496, 10.943], [10.183, 8.895, 5.03], [8.219, 5.734, 13.893], [6.209, 1.034, 12.251], [4.307, 5.492, 12.84], [9.805, 4.672, 23.148], [6.259, 0.81, 19.309], [9.932, 6.786, 20.67], [3.192, 8.873, 20.198], [1.056, 0.537, 23.441], [6.305, 8.445, 24.538], [2.801, 3.198, 24.54], [6.305, 9.919, 23.149], [1.285, 6.281, 13.782], [9.888, 2.099, 20.671], [6.304, 1.946, 22.955], [1.236, 3.159, 20.464], [4.615, 0.71, 21.366], [4.553, 1.902, 24.913], [1.054, 1.907, 24.913], [4.637, 3.185, 20.565], [6.318, 2.08, 20.845], [9.804, 3.2, 24.54], [2.806, 9.922, 23.154], [2.6, 7.084, 20.824], [6.301, 3.197, 24.54], [2.898, 0.874, 19.413], [1.055, 7.155, 24.914], [9.808, 8.45, 24.542], [10.358, 1.002, 17.372], [2.805, 1.949, 22.955], [8.075, 6.332, 21.331], [4.554, 0.535, 23.44], [4.552, 5.783, 23.433], [1.4, 9.965, 19.893], [6.308, 7.195, 22.951], [4.39, 6.132, 21.229], [8.05, 1.902, 24.911], [7.521, 1.638, 16.169], [1.962, 6.712, 18.878], [2.95, 2.213, 20.909], [8.055, 7.152, 24.907], [1.054, 5.788, 23.437], [6.214, 6.712, 20.652], [1.05, 4.349, 24.967], [8.004, 3.227, 20.503], [6.633, 5.544, 19.155], [5.998, 8.566, 20.032], [4.553, 4.343, 24.961], [0.716, 7.595, 17.602], [1.095, 5.808, 21.336], [9.81, 1.951, 22.956], [2.805, 8.447, 24.54], [1.014, 9.725, 17.916], [5.9, 6.449, 15.47], [9.442, 2.257, 16.026], [8.115, 0.778, 21.3], [8.053, 4.344, 24.962], [9.747, 5.269, 19.357], [9.807, 9.922, 23.153], [0.845, 8.338, 20.936], [8.5, 0.234, 17.275], [6.304, 4.669, 23.148], [4.634, 10.117, 19.536], [4.413, 9.841, 17.612], [4.556, 7.15, 24.907], [2.803, 7.199, 22.953], [9.815, 7.201, 22.954], [0.432, 0.049, 15.423], [8.053, 5.784, 23.436], [4.625, 8.705, 15.299], [2.801, 4.671, 23.151], [8.054, 0.533, 23.44], [4.557, 9.592, 24.965], [8.053, 9.594, 24.966], [1.057, 9.597, 24.97], [8.07, 4.241, 18.718], [9.654, 7.898, 18.963], [7.122, 2.901, 17.616], [10.125, 4.23, 13.827], [2.386, 2.62, 14.311], [10.221, 5.864, 13.215], [7.822, 8.368, 14.784], [6.768, 3.539, 14.988], [1.093, 0.802, 21.389], [6.514, 8.436, 15.836], [3.424, 4.303, 16.175], [10.078, 0.472, 19.465], [9.544, 7.629, 13.012], [9.852, 2.741, 18.611], [7.263, 5.185, 15.262], [0.481, 5.888, 16.753], [3.084, 2.594, 15.876], [1.727, 2.252, 17.021], [1.129, 4.376, 18.329], [6.201, 10.37, 15.832], [8.045, 9.708, 19.34], [2.958, 0.127, 15.545], [7.075, 8.186, 17.435], [8.226, 5.252, 16.697], [4.653, 1.643, 16.111], [3.482, 6.561, 14.712], [10.407, 1.888, 13.868]]}, "structure_after_r2SCAN": {"cell_angstrom": [10.5, 10.5, 30.0], "elements": "Si Si Si O O Si O Si O O O O O Si O Si O Si O O O Si O O Si O O O O O Si Si Si O Si Si O Si O O O O Si O Si O O O O O Si Si O O O Si Si O O O Si O O Si O O O O O O O O O O Hf O Hf Hf Hf O O Hf O O O O O O Hf Hf O Hf Hf O O Hf Hf O O Hf Hf Hf O O O Hf O Hf O Hf Hf O O O O O Hf O O Hf O O O O O O O O O O Hf O O O O O Hf O O Hf O O O Hf O O O O Mo O O O Mo O O O O Mo O Mo O Pr O Pr O O O O Pr Pr", "tags": "01111111100001010101110111110010001100111110011111000000000100001001011121112222112112211221212212122121211122121112112211112121121122212122222111111111111111111111111111", "positions_angstrom": [[6.223, 4.49, 6.398], [6.193, 4.529, 9.51], [8.359, 2.519, 10.501], [4.346, 2.878, 12.204], [1.955, 8.026, 15.976], [1.436, 5.553, 10.532], [1.017, 4.929, 9.12], [9.135, 8.481, 11.771], [1.89, 7.068, 10.268], [4.187, 0.811, 5.748], [7.568, 8.087, 5.85], [6.368, 3.982, 7.926], [7.666, 4.291, 5.651], [1.87, 9.483, 15.255], [9.73, 7.758, 7.331], [4.733, 1.354, 11.856], [4.166, 2.169, 7.942], [7.771, 0.773, 12.714], [9.373, 4.705, 7.585], [8.67, 2.035, 12.042], [3.814, 0.35, 12.699], [2.35, 10.197, 12.425], [4.89, 8.663, 6.203], [1.158, 0.728, 12.395], [4.65, 10.191, 16.213], [6.556, 6.071, 9.867], [8.285, 7.562, 10.73], [6.504, 9.207, 10.253], [3.679, 10.112, 8.041], [10.27, 10.38, 7.058], [7.24, 10.301, 9.253], [9.988, 9.17, 8.072], [6.169, 7.696, 6.659], [6.127, 0.39, 8.223], [6.948, 7.646, 9.8], [4.04, 4.397, 11.69], [9.416, 6.224, 5.301], [9.2, 7.764, 5.796], [9.66, 3.189, 9.835], [10.558, 5.595, 11.447], [2.135, 9.125, 13.665], [10.489, 8.857, 11.003], [1.368, 8.608, 10.212], [8.571, 9.499, 8.749], [10.389, 3.931, 8.598], [8.389, 9.846, 12.233], [7.901, 1.129, 9.862], [7.162, 3.584, 10.413], [2.457, 4.616, 11.32], [8.11, 0.982, 14.256], [9.216, 4.729, 5.955], [3.746, 9.859, 6.421], [6.428, 7.874, 8.282], [5.076, 3.48, 5.793], [2.205, 9.547, 5.881], [0.645, 10.102, 5.725], [0.906, 2.618, 6.056], [0.977, 9.071, 8.692], [0.717, 1.18, 5.253], [4.726, 4.433, 10.19], [3.995, 2.358, 6.322], [5.842, 6.102, 6.36], [2.51, 2.918, 5.93], [4.596, 0.791, 8.704], [4.54, 1.046, 10.275], [0.59, 2.769, 7.676], [10.373, 3.712, 5.379], [2.507, 9.433, 10.983], [10.183, 8.895, 5.03], [8.523, 5.609, 14.151], [6.253, 1.014, 12.289], [4.365, 5.446, 12.873], [10.01, 4.458, 23.317], [6.457, 0.607, 19.456], [10.141, 6.598, 20.843], [3.393, 8.64, 20.291], [1.261, 0.323, 23.61], [6.51, 8.231, 24.707], [3.006, 2.984, 24.709], [6.51, 9.705, 23.318], [1.418, 6.302, 13.814], [10.087, 1.887, 20.834], [6.51, 1.732, 23.124], [1.44, 2.943, 20.612], [4.819, 0.47, 21.526], [4.758, 1.688, 25.082], [1.26, 1.693, 25.082], [4.844, 2.948, 20.749], [6.518, 1.838, 21.018], [10.01, 2.986, 24.71], [3.011, 9.708, 23.324], [2.803, 6.882, 20.992], [6.507, 2.983, 24.709], [3.099, 0.654, 19.586], [1.26, 6.941, 25.083], [10.013, 8.236, 24.711], [10.539, 0.844, 17.501], [3.01, 1.735, 23.124], [8.288, 6.139, 21.504], [4.76, 0.321, 23.609], [4.758, 5.569, 23.603], [1.593, 9.762, 20.034], [6.513, 6.981, 23.12], [4.598, 5.948, 21.402], [8.256, 1.688, 25.081], [7.694, 1.502, 16.305], [2.142, 6.496, 19.03], [3.148, 1.991, 21.079], [8.261, 6.938, 25.076], [1.259, 5.574, 23.607], [6.423, 6.537, 20.845], [1.256, 4.135, 25.136], [8.196, 3.002, 20.674], [6.797, 5.341, 19.355], [6.242, 8.377, 20.186], [4.758, 4.129, 25.13], [0.928, 7.419, 17.739], [1.295, 5.608, 21.496], [10.016, 1.737, 23.126], [3.011, 8.233, 24.709], [1.194, 9.555, 18.039], [6.064, 6.332, 15.57], [9.601, 2.112, 16.143], [8.323, 0.539, 21.452], [8.258, 4.13, 25.132], [9.916, 5.087, 19.528], [10.012, 9.708, 23.323], [1.076, 8.143, 21.118], [8.679, 0.098, 17.408], [6.509, 4.455, 23.317], [4.84, 9.904, 19.685], [4.61, 9.702, 17.745], [4.761, 6.936, 25.076], [3.009, 6.985, 23.122], [10.021, 6.987, 23.123], [0.584, -0.067, 15.528], [8.259, 5.57, 23.605], [4.767, 8.562, 15.419], [3.007, 4.457, 23.321], [8.26, 0.319, 23.61], [4.762, 9.378, 25.134], [8.258, 9.38, 25.135], [1.262, 9.383, 25.139], [8.237, 4.054, 18.917], [9.882, 7.739, 19.137], [7.303, 2.726, 17.774], [10.437, 4.109, 13.69], [2.396, 2.374, 14.465], [10.373, 5.808, 13.262], [7.962, 8.269, 14.872], [6.942, 3.45, 15.169], [1.29, 0.582, 21.547], [6.664, 8.298, 15.938], [3.551, 4.173, 16.17], [10.285, 0.293, 19.599], [9.588, 7.538, 13.0], [10.034, 2.567, 18.75], [7.456, 5.081, 15.457], [0.655, 5.737, 16.877], [3.204, 2.445, 15.976], [1.92, 2.13, 17.213], [1.28, 4.202, 18.495], [6.352, 10.234, 15.93], [8.25, 9.533, 19.441], [3.107, -0.024, 15.688], [7.274, 8.08, 17.528], [8.351, 5.127, 16.926], [4.792, 1.514, 16.197], [3.611, 6.436, 14.825], [10.454, 1.775, 13.953]]}, "notes_on_the_results": {"known_limit": "Where our DFT code holds a lanthanide's 4f shell in the core, it uses pslibrary's PAW files with an added f projector. That projector was set by agreement with VASP, so a repeat in VASP isn't wholly independent. "}, "run_times": ["melt and quench of 2 cells with the learned potential PET-MAD, 64 runs (170 atoms): 4,188 to 8,327 s each on 4 vCPUs (AMD EPYC).", "r²SCAN relaxation in our DFT code, 128 runs (170 atoms): 178 to 1,289 s each on 16 vCPUs (AMD EPYC, Intel Xeon).", "HSE06 single point in our DFT code, 4 runs (170 atoms): 519 to 1,327 s each on 16 vCPUs (AMD EPYC, Intel Xeon)."]}